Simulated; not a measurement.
{"formula": "AgBiF4", "space_group": "I4_1md", "property": "effective masses", "method": {"name": "r²SCAN without spin–orbit coupling or phonons, as the bare bands' conductivity masses, averaged over each edge's carriers at 300 K", "program": "The DFT code and BoltzTraP2 26.3.1"}, "notes": ["A carrier's mass is the harmonic mean over directions.", "The distance to the next band is the least at one k-point, among the states within 0.1 eV of the edge.", "Spin–orbit coupling on its heavy atoms can change the masses markedly.", "Values are capped at 50 mₑ. A heavier mass is only rough, and the interpolation's noise can make it far too light.", "Coordinates of k are in the reciprocal axes of the conventional cell.", "The remaining notes are on the crystal's structure and ground state.", "r²SCAN puts Cu's and Ag's filled d levels too high, so such a compound's gap is typically 1 to 2 eV too narrow, and can close.", "With spin–orbit coupling a gap in r²SCAN is usually too narrow, so it needn't be nearer the real one than the gap without."], "caution": "Some of these results are doubtful; see the notes after them.", "structure": {"cell": {"a": 7.656, "c": 7.494}, "sites": [["Ag", "4a", 0, 0, 0], ["Bi", "4a", 0, 0, 0.4922], ["F", "8b", 0, 0.1878, 0.2765], ["F", "8b", 0, 0.2035, 0.7362]], "relaxed_in": "r²SCAN", "starting_structure": "a calculated one from the Alexandria database"}, "values": {"electron_mass_mₑ": 2.3, "electron_masses_by_direction_mₑ": {"in the ab plane": 5.5, "along c": 1.1}, "electron_density_of_states_mass_mₑ": 9.3, "effective_density_of_conduction_states_at_300_K_per_cm3": 7.1e+20, "conduction_bottom_at": "zone-boundary point k = (0.5, 0, 0.5)", "distance_to_the_next_conduction_band_eV": 0.37, "hole_mass_mₑ": 13, "hole_masses_by_direction_mₑ": {"in the ab plane": 9.3, "along c": "over 50"}, "hole_density_of_states_mass_mₑ": 17, "effective_density_of_valence_states_at_300_K_per_cm3": 1.7e+21, "valence_top_at": "near k = (0.45, 0, 0)", "distance_to_the_next_valence_band_eV": 0.0}, "ground_state": {"method": "r²SCAN", "program": "dft", "energy_above_hull_meV_per_atom": 92, "magnetic_order": "none"}, "notes_on_the_results": {"notes": ["Holes, whose edge lies at a point near k = (0.45, 0, 0): 9.27 mₑ in the ab plane and 59 along c, with a harmonic mean of 12.9. Their density-of-states mass, with all bands and valleys, is 16.6 mₑ. At the edge's own wavevector, the next band lies 0.17 eV lower. Among the states within 0.1 eV of the edge, that vertical distance falls to zero.", "HSE06 puts the valence top at Γ, so the holes' masses may differ from these.", "The remaining notes are on the crystal's structure and ground state.", "Another structure of this formula, one from Alexandria in space group P4/mmm, lies 73 meV per atom below the crystal."], "on_the_method": {"known_error": "We have no test on bands as narrow as its holes', whose masses depend strongly on the functional, and whose real carriers often hop as small polarons."}}, "run_times": {"this_property": ["r²SCAN single point with band energies, 3 runs (12 atoms, 45 k-points): from 7 s (bands at 2 k-points) to 16 s (bands at 36 k-points) on 4 vCPUs (AMD EPYC), summing to 35 s.", "r²SCAN single point with band energies, 4 runs (12 atoms, 45 k-points): from 18 s (bands at 195 k-points) to 31 s (bands at 320 k-points) on 16 vCPUs (AMD EPYC), summing to 1.7 min.", "BoltzTraP2, band interpolation and Boltzmann transport (12 atoms, 6 bands, 473 irreducible k-points): 17 s on 4 vCPUs (AMD EPYC).", "Together these used 30 vCPU-minutes."]}}